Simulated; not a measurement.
{"fragment": "CHCCHCHCC", "formula": "C6H3", "face": "PtSi(011)", "about": "Part of a network of reactions for the thermal atomic layer deposition of PtSi on itself. The slab was cut from the crystal at rev-vdW-DF2's lattice (a = 5.657, b = 3.626, c = 5.967 Å), and is 8.2 Å thick, with its lowest 50% of atoms held and Si outermost. In rev-vdW-DF2 it had the lowest surface energy of 37 endings of 9 low-index faces that aren't polar, each in its smallest cell, at chemical potentials midway between those of the film's equilibria with its two neighbouring solids. In rev-vdW-DF2's tests of this slab with Cl, CO and an adatom, a finer k-mesh than the energies' moved an energy of adsorption by up to 0.02 eV (1.4%), and more held layers by 0.11 eV (9.7%), where the percentages are of those energies' mean size.", "method": "Plane-wave PAW DFT. rev-vdW-DF2 made the structures and vibrations, from starts that learned potentials proposed, and r²SCAN+rVV10, optB88-vdW and RPBE are single points on those structures. optB88-vdW is close kin to rev-vdW-DF2, so their agreement shows little, and RPBE has no dispersion, so it binds large fragments too weakly. A star marks what is adsorbed. Each fragment is alone in its cell on a clean face, where a film that grows is crowded and rough. Energies are electronic, with no zero-point energy unless they say so. The slab is Pt48Si48, with its lowest 48 atoms held, in a cell of 1.58 nm² by 25 Å, with a dipole correction. Its k-mesh is 2×2 shifted for structures and 2×2 shifted for energies, which are extrapolated from a Gaussian smearing of 0.2 eV. Each energy had a search for lower electronic states. rev-vdW-DF2's also tested for a magnet, and the other methods have spin only where it found one. Free molecules and solids were relaxed in rev-vdW-DF2 too, in cells and meshes of their own, and each method has one cutoff for them and the slab. Atoms count as bonded within 1.22 times the sum of their covalent radii plus 0.1 Å, and hollows of different stacking aren't told apart. Wavenumbers are with the slab held still, so by the reduced mass the stretch of a bond to one of its atoms is too low, by up to about half where that atom is much the lighter.", "search": "The learned potential PET-MAD relaxed 112 starts, which were made by docking it at random sites. It then tried 96 changes to the lowest. Another learned potential relaxed 144 more starts. DFT relaxed 4 of the proposed structures.", "known_errors": ["Against 9 binding energies of H, O and small molecules on Ru, Rh and Ir, derived from measurements, the mean absolute error was 0.33 eV (29% of the mean size) in rev-vdW-DF2, 0.49 (43%) in r²SCAN+rVV10, 0.33 (29%) in optB88-vdW and 0.29 (25%) in RPBE. In rev-vdW-DF2, all of them were too strong. RPBE's error is mostly that of NH₃ and two alkanes, which it binds too weakly or not at all. In rev-vdW-DF2, 7 differences between them of over 0.2 eV (0.61 on average) were 25% off, and 100% had the right sign. So rev-vdW-DF2 missed our pass mark (0.2 eV and 25%, with differences under 50% off and 85% right in sign). Trends between faces are barely tested. No measured case had a halogen, a precursor or a large ligand, or was on Mo or a compound.", "A random 75 early fragments were searched again, about three times as hard and from another seed. In rev-vdW-DF2 that found a state over 0.1 eV lower (3% of a mean formation energy) in 6 of them, by at most 0.8 eV. The larger ones among them had had about 50 to 65 starts on PET-MAD, where later ones have 112."], "first_starts_that_became_something_else_on_PET-MAD": {"cyclo[C(CH)CCCHCH]*": 2}, "formation_energy_eV": {"reaction": "6 CH4(g) → CHCCHCHCC* + 10.5 H2(g)", "rev-vdW-DF2": 8.49, "r²SCAN+rVV10": 9.2, "optB88-vdW": 8.31, "RPBE": 9.7, "range": "1.39 eV, 16% of their mean size (0.89 eV without RPBE)", "signs": "agree"}, "in_rev-vdW-DF2": {"bonded": "C to 1 Si (×3)", "bonds_to_the_slab_Å": {"C1–Si(s)": [1.81], "C7–Si(s)": [1.95], "C8–Si(s)": [1.9]}, "own_bonds_Å": {"C1–C2": 1.24, "C2–C3": 1.4, "C3–H4": 1.09, "C3–C5": 1.37, "C5–H6": 1.1, "C5–C7": 1.45, "C7–C8": 1.39, "C8–H9": 1.1}, "bader_charge_e": -2.0, "bader_charges_e": {"C1": -0.62, "C2": -0.31, "C3": 0.06, "H4": 0.06, "C5": 0.01, "H6": 0.03, "C7": -0.59, "C8": -0.69, "H9": 0.04}, "work_function_eV": {"clean": 5.07, "with_it": 4.59}, "largest_move_of_a_slab_atom_Å": 0.23, "poses_and_their_eV_above_it_on_the_structures_mesh": [["C to 1 Si (×3)", 0.0], ["C to 1 Si (×3)", 0.02], ["C to 1 Si (×3)", 0.09], ["C to 2 Pt and 1 Si; C to 1 Si (×3)", 0.39]], "structure_Å": "C1 0.00 0.00 1.64; C2 -0.65 -0.66 2.46; C3 -1.42 -1.41 3.34; H4 -1.31 -1.18 4.41; C5 -2.26 -2.44 3.00; H6 -2.73 -2.97 3.85; C7 -2.56 -2.99 1.70; C8 -3.03 -4.29 1.62; H9 -3.17 -4.83 2.57; Si(s) 0.16 0.62 -0.06; Si(s) -2.29 -2.13 -0.03; Si(s) -3.43 -5.14 -0.03"}, "run_times": ["a search for a fragment's poses with the learned potential PET-MAD (105 atoms): 804 s on 16 vCPUs (Intel Xeon).", "relaxations with a learned potential, and not DFT (105 atoms): 31 s on one shared H100.", "rev-vdW-DF2 relaxation of a slab, 5 runs (96 to 105 atoms): 43 to 279 s each on 16 vCPUs (AMD EPYC, Intel Xeon).", "rev-vdW-DF2 single point on a slab, with a search for lower electronic states, 3 runs (96 to 105 atoms): 25 to 553 s each on 16 vCPUs (AMD EPYC, Intel Xeon).", "r²SCAN+rVV10 single point on a slab, with a search for lower electronic states, 2 runs (96 to 105 atoms): 137 to 172 s each on 16 vCPUs (AMD EPYC).", "optB88-vdW single point on a slab, with a search for lower electronic states, 2 runs (96 to 105 atoms): 42 to 105 s each on 16 vCPUs (AMD EPYC, Intel Xeon).", "RPBE single point on a slab, with a search for lower electronic states, 2 runs (96 to 105 atoms): 25 to 33 s each on 16 vCPUs (AMD EPYC).", "rev-vdW-DF2 force constants of an adsorbate by finite differences in the DFT code, 2 runs (105 atoms): 548 to 719 s each on 16 vCPUs (AMD EPYC)."]}